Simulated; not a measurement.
{"formula": "LaPd2Cu", "space_group": "R-3m", "property": "relaxed structure and formation energy", "method": {"name": "r²SCAN", "program": "dft", "known_error": "On alloys and other crystals with few anions or none in our tests, it missed measured formation enthalpies by 0.05 eV per atom and volumes by 1.5% on average. Its competing phases and elements may have used any of our builds. Put on one zero, their energies agreed within 0.13 meV per atom in nine of ten, but about one magnetic run in fifty ended in another state."}, "notes": ["A learned potential took the relaxation's first steps, and DFT finished it. No distortion of lower symmetry was looked for, except any that an order of spins or orbitals brings, so the crystal may be unstable against one.", "The hull is built from a list of measured and predicted phases of these elements, in the same method. Most of those were relaxed by a learned potential and then loosely by DFT, which in a few left the potential's cell as it was.", "In our tests the cohesive energies of 22 transition metals missed by 0.4 eV per atom on average, and a compound carries its elements' errors in proportion.", "The states at the Fermi level are averaged over about 0.1 eV.", "The formation energy is relative to double hcp La, fcc Pd (ferromagnetic in r²SCAN, unlike the real metal; the moments lower that metal by about 10 meV per Pd atom) and fcc Cu."], "structure": {"cell": {"a": 4.356, "c": 14.517}, "sites": [["La", "3a", 0, 0, 0], ["Pd", "6c", 0, 0, 0.2087], ["Cu", "3b", 0, 0, 0.5]], "relaxed_in": "r²SCAN", "before_relaxation": {"source": "a calculated one from the Alexandria database", "space_group": "R-3m", "cell": {"a": 4.417, "c": 14.439}, "sites": [["La", "3a", 0, 0, 0], ["Pd", "6c", 0, 0, 0.2092], ["Cu", "3b", 0, 0, 0.5]]}}, "values": {"formation_energy_eV_per_atom": -0.59, "energy_above_hull_meV_per_atom": 75, "cohesive_energy_eV_per_atom": 4.6, "band_gap_eV": 0.0, "states_at_fermi_level_per_eV_per_atom": 0.44, "unenhanced_sommerfeld_coefficient_mJ_per_K2_per_mol_of_atoms": 1.03, "density_g_per_cm3": 8.67, "volume_Å3_per_atom": 19.88, "magnetic_order": "none", "dimensions_of_bonding": 3, "is_polar": false, "nearest_neighbours_Å": {"Pd–Cu": 2.59, "La–Pd": 3.03}, "neighbours": {"La": "8 Pd (2 at 3.03 and 6 at 3.10 Å) and 6 Cu at 3.49 Å", "Pd": "3 Cu at 2.59 Å, 3 Pd at 2.79 Å and 4 La (1 at 3.03 and 3 at 3.10 Å)", "Cu": "6 Pd at 2.59 Å and 6 La at 3.49 Å [distorted icosahedron]"}, "lowest_mixture_of_other_formulas": [{"formula": "LaPd2Cu3", "space_group": "Cmmm", "share_of_atoms": 0.479, "formation_energy_eV_per_atom": -0.465, "structure_is_by_analogy": true}, {"formula": "La3Pd5", "space_group": "Fdd2", "share_of_atoms": 0.34, "formation_energy_eV_per_atom": -0.879, "structure_is_by_analogy": true}, {"formula": "La4Pd12Cu", "space_group": "Im-3m", "share_of_atoms": 0.181, "formation_energy_eV_per_atom": -0.788, "structure_is_by_analogy": true}], "energy_above_that_mixture_meV_per_atom": 75}, "notes_on_the_results": {"notes": ["Another structure of this formula, one from Alexandria in space group Pnma, lies 53 meV per atom below the crystal. That structure has a formation energy of −0.643 eV per atom and 18.7 Å³ per atom, and is listed with 16 atoms in its primitive cell. On its own mesh of k-points, that structure's gap is zero in r²SCAN.", "No lower state came from starting with parallel or opposed spins."]}, "run_times": {"relaxation_and_ground_state": ["The learned potential PET-MAD, first guess at the structure, which DFT may not use (4 atoms): 11 s on 4 vCPUs (AMD EPYC).", "r²SCAN single point, 8 runs: from 7 s (4 atoms, 128 k-points, spin-polarised) to 27 s (8 atoms, 224 k-points, spin-polarised, light settings) on 4 vCPUs (Intel Xeon), summing to 93 s.", "r²SCAN single point (8 atoms, 256 k-points, spin-polarised, light settings): 5 s on 16 vCPUs (AMD EPYC).", "r²SCAN relaxation (4 atoms, 675 k-points, 7 steps): 21 s on 4 vCPUs (Intel Xeon).", "r²SCAN relaxation (4 atoms, 2,700 k-points, 5 steps): 15 s on 16 vCPUs (Intel Xeon).", "r²SCAN single point with band energies (4 atoms, 675 k-points, bands at 292 k-points): 21 s on 4 vCPUs (Intel Xeon).", "Together these used 15 vCPU-minutes."]}}